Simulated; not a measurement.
{"formula": "PdRuCl6", "space_group": "C2/m", "property": "altermagnetism and spin splitting", "method": {"name": "r²SCAN+rVV10", "program": "dft", "known_error": "Its classing of a given order agreed with a second analysis for all 137 antiferromagnets in our tests, so it is as sure as the calculated order and structure."}, "notes": ["These values belong to the calculated collinear order, which may well not be the real one, and another order would have others.", "In the calculated order, spins are opposed in half of the Ru–Ru pairs at 6.00 Å and in all at 6.34 Å. The real crystal's pattern can be another.", "The remaining notes are on the crystal's structure and ground state.", "Without a U, the gap in r²SCAN+rVV10 of a compound with moments on an open d shell can be several times too narrow.", "r²SCAN+rVV10 can choose the wrong magnetic order, or give one to a crystal that really has none."], "caution": "The crystal's structure or ground state is in some doubt; see the notes after the results.", "values": {"is_altermagnet": false, "largest_spin_moment_within_a_sphere_μB": 1.2}, "structure": {"cell": {"a": 6.339, "b": 10.178, "c": 6.875, "beta": 122.52}, "sites": [["Pd", "2a", 0, 0, 0], ["Ru", "2c", 0, 0, 0.5], ["Cl", "4i", 0.423, 0, 0.7126], ["Cl", "8j", 0.0032, 0.157, 0.2452]], "relaxed_in": "r²SCAN+rVV10", "starting_structure": "a calculated one from the Alexandria database"}, "ground_state": {"method": "r²SCAN+rVV10", "program": "dft", "energy_above_hull_meV_per_atom": 18, "magnetic_order": "antiferromagnetic"}, "notes_on_the_results": {"notes": ["It isn't an altermagnet, since a translation takes one spin's atoms to the other's, which makes the two spins' bands the same at every k-point. None of the orders that were searched is one.", "The remaining notes are on the crystal's structure and ground state.", "The ground state leaves out spin–orbit coupling, which is strong on Ru, and can change or remove the moments, and with them the order and any gap."]}}